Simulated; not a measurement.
{"formula": "Cu2FeTi3(PO4)6", "space_group": "P1", "property": "band gap", "method": {"name": "HSE06, without phonons or spin–orbit coupling", "program": "dft", "known_error": "In our tests on 44 magnetic insulators of 3d metals, HSE06 missed the measured gap, mostly an edge of absorption, by 0.7 eV on average, and was usually too wide."}, "notes": ["The least direct gap is taken within one spin.", "HSE06 can hold up moments and open a false gap in a compound that is really a metal, as many with one d electron or a mixed valence are.", "Coordinates of k are in the reciprocal axes of the conventional cell.", "The remaining notes are on the crystal's structure and ground state.", "r²SCAN binds monovalent Cu in oxides too weakly against divalent Cu and the metal, by about 0.1 eV for each Cu atom in our test against measurement. So it makes Cu₂O unstable against CuO and Cu, though the real one is stable.", "r²SCAN+U can choose the wrong magnetic order, or give one to a crystal that really has none."], "caution": "The crystal's structure or ground state is in some doubt; see the notes after the results.", "structure": {"cell": {"a": 8.463, "b": 8.559, "c": 8.59, "alpha": 90.96, "beta": 119.12, "gamma": 119.6}, "sites": [["Cu", "1a", 0, 0, 0], ["Cu", "1a", 0.0413, 0.5654, 0.6398], ["Fe", "1a", 0.7414, 0.6918, 0.4832], ["Ti", "1a", 0.315, 0.9105, 0.2827], ["Ti", "1a", 0.3191, 0.4091, 0.7761], ["Ti", "1a", 0.7523, 0.1915, 0.0022], ["P", "1a", 0.2387, 0.5178, 0.3898], ["P", "1a", 0.247, 0.008, 0.5996], ["P", "1a", 0.5207, 0.2989, 0.1688], ["P", "1a", 0.5353, 0.8005, 0.0961], ["P", "1a", 0.8237, 0.5815, 0.8764], ["P", "1a", 0.8256, 0.0974, 0.6687], ["O", "1a", 0.0028, 0.2899, 0.6819], ["O", "1a", 0.0029, 0.7783, 0.04], ["O", "1a", 0.0473, 0.3272, 0.2287], ["O", "1a", 0.0697, 0.8164, 0.587], ["O", "1a", 0.218, 0.5111, 0.5603], ["O", "1a", 0.2208, 0.6805, 0.3313], ["O", "1a", 0.2211, 0.9907, 0.4094], ["O", "1a", 0.2265, 0.1713, 0.6394], ["O", "1a", 0.3393, 0.1296, 0.1785], ["O", "1a", 0.3567, 0.6306, 0.908], ["O", "1a", 0.3999, 0.3555, 0.006], ["O", "1a", 0.4149, 0.8582, 0.1444], ["O", "1a", 0.4547, 0.5539, 0.443], ["O", "1a", 0.4726, 0.059, 0.759], ["O", "1a", 0.6017, 0.5441, 0.8189], ["O", "1a", 0.6032, 0.0541, 0.5118], ["O", "1a", 0.6357, 0.2333, 0.1218], ["O", "1a", 0.6693, 0.7524, 0.2541], ["O", "1a", 0.693, 0.9617, 0.0607], ["O", "1a", 0.6965, 0.4601, 0.3574], ["O", "1a", 0.8464, 0.4288, 0.9476], ["O", "1a", 0.8496, 0.9371, 0.6415], ["O", "1a", 0.8524, 0.5948, 0.7134], ["O", "1a", 0.8611, 0.1227, 0.8665]], "relaxed_in": "r²SCAN+U (U = 2.5 eV on Fe and 1.4 eV on Ti)", "starting_structure": "a calculated one from the Materials Project"}, "values": {"band_gap_eV": 0.08, "gap_type": "indirect, but nearly direct", "valence_top_at": "Γ", "conduction_bottom_at": "zone-boundary point k = (−0.5, 0.5, 0.5)", "least_direct_gap_eV": 0.11, "least_direct_gap_at": "zone-boundary point k = (0.5, 0, −0.5)", "sizes_of_the_largest_moments_within_atomic_spheres_μB": {"Fe": 4.06, "Cu": 0.68}}, "ground_state": {"method": "r²SCAN+U", "program": "dft", "energy_above_hull_meV_per_atom": 15, "band_gap_eV": 0.0, "magnetic_order": "ferromagnetic", "kind_of_order_is_decided_in_this_method": false}, "notes_on_the_results": {"notes": ["Both edges belong to the minority spin.", "The remaining notes are on the crystal's structure and ground state.", "The crystal's relaxation moved far from the starting structure.", "The crystal's relaxation began in space group R3 with 36 atoms in the primitive cell, and didn't keep that symmetry.", "The magnetic order is undecided, since the lowest states are too close to rank with confidence.", "The ground state's Fermi level lies less than 0.1 eV above a gap of about 0.5 eV, with 1 electron between them for every 36 atoms, and less than 0.1 eV below a gap of about 1.2 eV, with 1 hole between them for every 36 atoms.", "The crystal comes out as a metal with its U, which suits insulators: a U favours moments, and an order of charges or orbitals that would open a gap can be missed."]}, "run_times": {"this_property": ["HSE06 single point with band energies, 3 runs (36 atoms, 3×3×3 k-mesh, bands at 7 k-points, spin-polarised): 1.9 to 2.3 min each on 32 vCPUs (AMD EPYC), summing to 6.4 min.", "PBEsol+U single point, 2 runs (36 atoms, 8 k-points, spin-polarised): 24 to 33 s each on 4 vCPUs (AMD EPYC).", "PBEsol+U search for the lowest filling of the orbitals (36 atoms, 8 k-points, spin-polarised, light settings): 1.9 min on 4 vCPUs (AMD EPYC).", "Together these used 3.6 vCPU-hours."]}}